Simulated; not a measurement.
{"formula": "BaN2", "space_group": "C2/c", "property": "electric field gradients and quadrupole couplings", "method": {"name": "r²SCAN", "program": "our DFT code", "known_error": "In our tests on 74 crystals, none a known magnet or with a U, 83 quadrupole couplings lay typically 10% from the measured ones, but small ones can be far off, and in four salts with nearly degenerate d orbitals Fe's Mössbauer splittings were mostly 1.6 to 3 times too large."}, "notes": ["The gradients are for atoms at rest. Vzz is the tensor's principal value of largest size. A coupling is the size of eQVzz/h, for the isotope's tabulated quadrupole moment Q (Stone, IAEA, INDC(NDS)-0833, 2021).", "The remaining notes are on the crystal's structure and ground state.", "r²SCAN makes azides too stable beside N₂. So an azide can seem stable though the real one would release energy by giving off N₂."], "caution": "Some of these results are doubtful; see the notes after them.", "values": {"sites": {"Ba": {"Vzz_1e21_V_per_m2": 7.19, "asymmetry": 0.34, "isotope": "137Ba", "quadrupole_coupling_size_MHz": 41.0, "highest_NQR_line_MHz": 20.9}, "N": {"Vzz_1e21_V_per_m2": -1.75, "asymmetry": 0.99, "isotope": "14N", "quadrupole_coupling_size_MHz": 0.866, "highest_NQR_line_MHz": 0.864}}}, "structure": {"cell": {"a": 7.162, "b": 4.405, "c": 7.321, "beta": 105.28}, "sites": [["Ba", "4e", 0, 0.1987, 0.25], ["N", "8f", 0.2034, 0.3553, 0.9547]], "relaxed_in": "r²SCAN", "starting_structure": "a measured one from the Crystallography Open Database"}, "ground_state": {"method": "r²SCAN", "program": "our DFT code", "energy_above_hull_meV_per_atom": 0, "magnetic_order": "antiferromagnetic"}, "notes_on_the_results": {"notes": ["By Löwdin's projections, N's p orbital along the axis of Vzz holds 1.23 electrons, and the two across it 1.26 each on average. These counts move charge from anions to cations, so they compare only between sites with like neighbours, and to about 0.03 electron. So small an imbalance says little about the gradient.", "At Ba, a coarser mesh of k-points may change the gradient by up to a quarter, or by 0.04 × 10²¹ V/m² where it is small.", "The gradients are those of the magnetic state, whose order, uneven filling of the orbitals or slight distortion can give a site a gradient or an asymmetry that the structure's symmetry forbids. Where it makes a site's atoms differ, the largest is given. Vzz runs from ±1.33 to 1.75 at N. An NQR line leaves out the hyperfine field of that order, which would split it.", "Where the asymmetry is near 1, Vzz's sign and axis say little.", "The remaining notes are on the crystal's structure and ground state.", "An estimate puts this formula's other structure higher. It rests on a stored DFT result in VASP's r²SCAN, shifted by a fit to the scale of our DFT code's r²SCAN. Only the shift depends on a structure that a learned potential relaxed.", "Only some starts reach its moments, and DFT often gives such a metal moments that the real one lacks, so this one's may not be real.", "In its magnetic order, a distortion strains the crystal by up to 0.3%, which is averaged out in the structure that is given."]}, "run_times": {"this_property": ["Our DFT code, r²SCAN single point with electric field gradients, 2 runs (12 atoms, spin-polarised): 37 s (432 k-points) and 77 s (945 k-points) on 16 vCPUs (AMD EPYC).", "Our DFT code, r²SCAN single point (12 atoms, 432 k-points, spin-polarised): 42 s on 16 vCPUs (Intel Xeon).", "Together these used 42 vCPU-minutes."]}}